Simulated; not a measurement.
{"formula": "MgMnAsO6", "space_group": "P-31c", "property": "Bader charges", "method": {"name": "r²SCAN+U (U = 1.7 eV on Mn), with Bader's analysis of the density", "program": "our DFT code", "known_error": "In our tests on over 100 crystals, our DFT code's and VASP's mean charges of an element differed by 0.01 e in the median, and by about 0.3 e at most, in perchlorates, where our DFT code's match a calculation with all the electrons."}, "notes": ["A Bader charge is not an oxidation state: in a salt it's usually smaller, and in an alloy it also counts how the atoms share the space.", "Our own script averages the atoms' charges, and gives any maximum of the density on a bond between two like atoms of a non-metal or metalloid to those atoms.", "Electrons between the atoms, as in an electride, count as an atom's unless the density has a maximum there.", "The remaining notes are on the crystal's structure and ground state.", "r²SCAN+U can choose the wrong magnetic order, or give one to a crystal that really has none."], "caution": "The crystal's structure or ground state is in some doubt; see the notes after the results.", "structure": {"cell": {"a": 4.84, "c": 8.797}, "sites": [["Mg", "2b", 0, 0, 0], ["Mn", "2c", "1/3", "2/3", 0.25], ["As", "2d", "2/3", "1/3", 0.25], ["O", "12i", 0.0092, 0.3625, 0.6361]], "relaxed_in": "r²SCAN+U (U = 1.7 eV on Mn)", "starting_structure": "a calculated one from the Alexandria database"}, "values": {"mean_charges_e": {"Mg": 1.78, "Mn": 2.04, "As": 2.91, "O": -1.12}, "mean_basin_volumes_Å3": {"Mg": 4.8, "Mn": 6.5, "As": 5.7, "O": 12.0}}, "ground_state": {"method": "r²SCAN+U", "program": "our DFT code", "energy_above_hull_meV_per_atom": 100, "magnetic_order": "ferromagnetic"}, "notes_on_the_results": {"notes": ["The remaining notes are on the crystal's structure and ground state.", "The crystal comes out as a metal with its U, which suits insulators: a U favours moments, and an order of charges or orbitals that would open a gap can be missed."]}, "run_times": {"this_property": ["Our DFT code, r²SCAN+U single point with Bader charges (18 atoms, 600 k-points, spin-polarised): 35 s on 16 vCPUs (AMD EPYC)."]}}